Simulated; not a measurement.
{"formula": "La2BiO2", "space_group": "I4/mmm", "property": "barrier to an atom's migration", "of": {"atom": "O", "mechanism": "vacancy", "path": "the easiest"}, "method": {"name": "r²SCAN in a supercell, on paths from nudged elastic bands in the learned potential PET-MAD", "program": "The DFT code, with UPET 0.3.1 and ASE 3.30 for the paths"}, "notes": ["The barrier is the least energy, above the lowest form of one isolated vacancy, at which the hops that were found join into an endless path. The energy to make the vacancy, its binding to other defects, and zero-point motion are left out.", "The supercell has 45 atoms and repeats every 11.2 Å, with the crystal's lattice held. The vacancy is neutral, since the crystal is a metal.", "The potential's own values and the size corrections come from structures that the learned potential PET-MAD relaxed and DFT didn't. The potential was trained on r²SCAN.", "Each energy has its own size correction, for the strain between the defect and its periodic copies, which the potential finds in a cell of 270 atoms.", "Fixed settings of the search for hops, unless a run says otherwise: BFGS relaxes the defect's forms to 0.015 eV/Å or for 150 steps, whichever comes first. A band starts with 5 to 9 images between its ends, and has springs of 1 eV/Å² and the improved tangent. FIRE moves it to 0.3 eV/Å or for 25 steps, and then, with its top image climbing and looser limits for the others, to 0.04 eV/Å or for 80 steps. A band that passes a resting place is split there. A top image that hasn't settled is then moved on its own, by BFGS. A hop is given up if its ends relax to other places, if over 0.12 eV/Å is left on its top image, or if an atom jumps over 2.2 Å between images. In a larger cell BFGS relaxes each form and saddle to 0.01 eV/Å or for 110 steps, with a saddle kept from moving along its band. Any band still running 120 minutes into the search is stopped, and so is any relaxation at 180 minutes.", "Fixed settings of DFT's correction of a hop: it takes up to 10 quasi-Newton steps, which start from the potential's force constants and move no atom over 0.2 Å. They end once the next is predicted to change the energy by under 0.02 eV, or 0.06 after the last that is allowed, and that change is added. A saddle whose first forces reach 0.15 eV/Å (rms) is also tested by a step off it, if any step is left.", "The values leave out spin–orbit coupling."], "caution": "Some of these results are doubtful; see the notes after them.", "values": {"barrier_eV": 0.93, "path_crosses_the_crystal": "in the ab plane", "hops_calculated_in_DFT": [{"between": "two O sites", "length_Å": 2.88, "direction": "along ⟨110⟩", "saddle_above_the_lowest_form_eV": 0.93}], "neighbours_of_the_moving_atom": {"at_the_limiting_saddle": "2 La at 2.18 Å and 4 O at 3.17 Å", "nearest_other_atom_there": "La at 3.51 Å", "nearest_La_there_had_they_not_moved": "1.89 Å", "nearest_La_when_it_is_on_its_lattice_site": "4 at 2.37 Å"}, "size_correction_in_the_barrier_eV": 0.11, "by_the_learned_potential_alone": {"barrier_eV": 0.92, "energies_along_the_limiting_hop_without_size_correction_eV": [0.0, 0.04, 0.44, 0.82, 0.29, 0.19, 0.01], "limiting_hop_bows_by_Å": 0.2}}, "structure": {"cell": {"a": 4.077, "c": 14.239}, "sites": [["La", "4e", 0, 0, 0.3353], ["Bi", "2a", 0, 0, 0], ["O", "4d", 0, 0.5, 0.25]], "relaxed_in": "r²SCAN", "starting_structure": "a calculated one from the Materials Project"}, "ground_state": {"method": "r²SCAN", "program": "dft", "energy_above_hull_meV_per_atom": 0, "magnetic_order": "none"}, "notes_on_the_results": {"notes": ["In PET-MAD the perfect supercell is slightly unstable: relaxed from small random shifts, its atoms end up to 0.40 Å from their sites, and its energy falls by 5.0 meV per atom, or 0.22 eV in all. The hops are those of the distorted supercell, with one of each kind standing for the rest.", "On the potential's vacancy and saddle, r²SCAN found forces of 0.23 eV/Å (rms). Relaxing them in r²SCAN moved atoms by up to 0.32 Å. That took 3 steps for the vacancy and 1 step for the saddle.", "No barrier is given for all three directions, since O's sites don't join up in all three directions by hops of up to 6.3 Å, the longest that the search follows.", "In the supercell the potential has 0.82 eV for the saddle that limits its own easiest path, and on the same structures, with no atom moved, a second potential, PET-OMat, has 0.80 eV.", "The search follows a limited number of forms and hops, and can miss a lower path. Of 2 candidate hops, 1 was followed to a saddle."]}, "run_times": {"this_property": ["The learned potential PET-MAD, relaxations and nudged elastic bands for a vacancy's hops (44 atoms, at least 1 path, minima and saddles relaxed again with 269 atoms): 2.8 min on 16 vCPUs (AMD EPYC).", "The learned potential PET-MAD, finite-difference Hessian to precondition DFT's steps, 2 runs (44 atoms): 20 s each on 4 vCPUs (Intel Xeon).", "r²SCAN single point, 7 runs (44 atoms, 75 k-points): 1.9 to 2.8 min each on 16 vCPUs (AMD EPYC), summing to 16 min.", "Together these used 4.9 vCPU-hours."]}}